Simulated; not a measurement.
{"formula": "AcPO4", "space_group": "P2_1/c", "property": "spin–orbit splittings at the band edges", "method": {"name": "r²SCAN with spin–orbit coupling", "program": "dft", "known_error": "In our tests on 11 semiconductors with no atom heavier than tellurium, r²SCAN's split-off energies were typically 5% under the measured ones (in Carrier and Wei, arXiv:cond-mat/0403409), while its gaps are usually too narrow, and its spin splittings have had only one test against measurement (Sakano et al., arXiv:1205.3005)."}, "notes": ["The bands, and so the gap, were made self-consistent with spin–orbit coupling, with no atom moved.", "The crystal has an inversion, which with time reversal keeps every level twofold, so no band's spins are split.", "Coordinates of k are in the reciprocal axes of the conventional cell.", "The remaining notes are on the crystal's structure and ground state.", "The gap in r²SCAN is typically 20 to 30% too narrow, by our tests."], "caution": "The crystal's structure or ground state is in some doubt; see the notes after the results.", "structure": {"cell": {"a": 6.679, "b": 7.272, "c": 8.539, "beta": 126.91}, "sites": [["Ac", "4e", 0.1813, 0.1629, 0.2819], ["P", "4e", 0.3043, 0.666, 0.1935], ["O", "4e", 0.1157, 0.6717, 0.6205], ["O", "4e", 0.2006, 0.5121, 0.2498], ["O", "4e", 0.3195, 0.6122, 0.026], ["O", "4e", 0.428, 0.2191, 0.1346]], "relaxed_in": "r²SCAN", "starting_structure": "a guess, made by putting other elements into another crystal's structure, and relaxing or resizing it with learned potentials"}, "values": {"r²SCAN_gap_without_the_coupling_eV": 6.45, "r²SCAN_gap_with_the_coupling_eV": 6.45, "valence_top_at": "zone-boundary point k = (0.5, 0, 0)", "conduction_bottom_at": "Γ", "valence_spin_splitting_meV": 0, "valence_spin_splitting_coefficient_α_eV_Å": 0, "conduction_spin_splitting_meV": 0, "conduction_spin_splitting_coefficient_α_eV_Å": 0}, "ground_state": {"method": "r²SCAN", "program": "dft", "energy_above_hull_meV_per_atom": 0, "magnetic_order": "none"}, "notes_on_the_results": {"notes": ["Without the coupling, neither edge is a threefold level that lies clear of the other bands, so no split-off energy is given.", "The remaining notes are on the crystal's structure and ground state.", "Learned potentials relaxed some other structures of this formula and put them higher, and DFT didn't calculate them, so one may still be lower."]}, "run_times": {"this_property": ["r²SCAN+SOC single point with band energies (24 atoms, 36 k-points, with a search for the band edges over many further k-points): 19 min on 16 vCPUs (Intel Xeon)."]}}